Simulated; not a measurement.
{"formula": "ZnF3", "space_group": "R-3c", "property": "magnetic ground state among collinear orders", "method": {"name": "r²SCAN", "program": "dft", "known_error": "On oxides and halides that come out as metals without a U in our tests, it told rightly whether a magnet has a net moment or is an antiferromagnet in 25 of 44, and gave moments to 32 of 38 that have no magnetic order. Its competing phases and elements may have used any of our builds. Put on one zero, their energies agreed within 0.13 meV per atom in nine of ten, but about one magnetic run in fifty ended in another state."}, "notes": ["The moments are spins alone, and a site's is that within a sphere whose radius is about 0.4 of its atom's shortest bond.", "Without a U, r²SCAN can turn an insulating oxide or halide with moments into a metal.", "r²SCAN can give a metal moments that are too large, or that the real one lacks, and can choose the wrong order."], "caution": "Some of these results are doubtful; see the notes after them.", "structure": {"cell": {"a": 4.981, "c": 13.294}, "sites": [["Zn", "6b", 0, 0, 0], ["F", "18e", 0.3745, 0, 0.25]], "relaxed_in": "r²SCAN", "starting_structure": "a calculated one from the Alexandria database"}, "values": {"magnetic_order": "ferromagnetic", "kind_of_order_is_decided_in_this_method": true, "net_moment_μB_per_formula_unit": 1.0, "magnetisation_T": 0.24, "site_moments_μB": {"Zn": 0.3, "F": 0.24}, "spin_polarisation_at_fermi_level_percent": -97, "whole_band_gap_of_the_insulating_spin_eV": 7.22, "list_of_orders": [{"order": "parallel spins", "energy_meV_per_magnetic_atom": 0}, {"order": "spins opposed in 1/6 of the Zn–Zn pairs at 3.63 Å and 1/3 at 4.98 Å", "energy_meV_per_magnetic_atom": 11.9}, {"order": "spins opposed in half of the Zn–Zn pairs at 3.63 Å and none at 4.98 Å", "energy_meV_per_magnetic_atom": 24}, {"order": "spins opposed in half of the Zn–Zn pairs at 3.63 Å and 2/3 at 4.98 Å", "energy_meV_per_magnetic_atom": 27}]}, "ground_state": {"method": "r²SCAN", "program": "dft", "energy_above_hull_meV_per_atom": 101}, "notes_on_the_results": {"notes": ["By their coarse meshes of k-points, the list's energies can be several meV off.", "The polarisation is averaged over about 0.1 eV, and is negative since it favours the minority spin.", "The pairs that F bridges at over 140° are Zn–F–Zn at 3.63 Å (142°).", "This is the lowest state found from eight collinear starts. The list's distances and energies, per Zn, are from rougher runs with fewer k-points, on the structure relaxed from parallel spins. With the two compared states relaxed and with the full k-points, the best other state of short period (spins opposed in 1/3 of the pairs at 3.63 Å and 2/3 at 4.98 Å) lies 16.5 meV per Zn higher. An order that turns over less often, as with two layers up and two down, or unevenly, as with one spin in four, lies closer to parallel spins, at +12.1 meV per Zn with the full k-points, but isn't counted as the best other state. The list leaves out further states, from +30 up.", "The best other state, which lay at +30 meV per Zn in the rougher runs, has relaxed into a structure that differs from the ground state's by a strain of up to 3.3% and shifts of up to 0.05 Å. A start with parallel spins that is relaxed from there reaches no clearly lower form.", "The Zn ions lie on a symmetry axis and, by a rough count from the net moment, may have their d level partly filled, and no run started from a Jahn–Teller distortion that alternates from ion to ion. So r²SCAN could have missed a gap that needs such a distortion, or an order of the orbitals or charges.", "It is a half-metal, with its gap in the majority spin."]}}